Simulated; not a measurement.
{"formula": "Rb2CdCl3F", "space_group": "Immm", "property": "refractive index and optical absorption", "method": {"name": "r²SCAN+rVV10 by independent particles, moved to HSE06's gap, without excitons, local fields, phonons or spin–orbit coupling", "program": "dft", "known_error": "In our tests on 54 crystals with direct gaps over 1.2 eV, it missed the refractive index measured below the gap by 3% on average, while Abbe numbers were about a quarter too high, and absorption near the edge was often only half the measured."}, "notes": ["The onsets rest on HSE06's gap, which is too narrow in such halides, and leave out excitons, which lower a real edge and so take back part of that error. In our tests on five, that gap lay from 1.5 eV under the measured edge of absorption to 0.3 above it.", "The remaining notes are on the crystal's structure and ground state.", "The gap of a halide in r²SCAN+rVV10 is typically 25 to 35% too narrow, by our tests."], "values": {"refractive_index_at_long_wavelengths": 1.64, "electronic_permittivity": 2.67, "refractive_index_at_589_nm": 1.66, "refractive_index_at_589_nm_by_polarisation": {"along a": 1.62, "along b": 1.67, "along c": 1.67}, "birefringence_at_long_wavelengths": 0.052, "birefringence_at_589_nm": 0.056, "abbe_number": 46, "onset_of_direct_absorption_at_1_per_μm_eV": 5.54, "onset_above_band_gap_eV": 0.55, "onset_of_direct_absorption_at_10_per_μm_eV": 6.2, "direct_absorption_at_589_nm_per_μm": 0, "efficiency_of_an_ideal_solar_cell_0.5_μm_thick_by_direct_absorption_percent": 0.0}, "structure": {"cell": {"a": 4.421, "b": 5.165, "c": 16.505}, "sites": [["Rb", "4i", 0, 0, 0.3564], ["Cd", "2a", 0, 0, 0], ["Cl", "2d", 0.5, 0, 0.5], ["Cl", "4i", 0, 0, 0.1598], ["F", "2b", 0, 0.5, 0.5]], "relaxed_in": "r²SCAN+rVV10", "starting_structure": "a calculated one from the Alexandria database"}, "ground_state": {"method": "r²SCAN+rVV10", "program": "dft", "energy_above_hull_meV_per_atom": 22, "magnetic_order": "none"}, "notes_on_the_results": {"notes": ["Every transition is moved up by 0.86 eV, which makes the least direct gap 5.38 eV, as in HSE06. The band gap in HSE06 is 4.99 eV, and without phonons nothing is absorbed between the two.", "The transition across r²SCAN+rVV10's least direct gap, at Γ, is weak: its Kane energy 2|p|²/m is 0.50 eV, as a mean over polarisations (1.5 along a, 0.00 along b and 0.00 along c). The first transition at that point whose mean Kane energy is 1 eV or more lies 0.27 eV higher.", "Some polarisation reaches 1 per μm at 5.44 eV, and at 5.64 eV all of them do, a spread of 0.20 eV. By axis, it is first reached at 5.44 eV along a, 5.52 eV along b and 5.64 eV along c.", "Up to 12 eV, the mean ε₂, smoothed by 0.1 eV, has peaks of 2.8 at 8.5 eV, 2.7 at 10.2 eV and 3.4 at 11.6 eV."]}, "run_times": {"this_property": ["HSE06 single point with band energies (7 atoms, 40 k-points, bands at 4 k-points): 19 s on 16 vCPUs (Intel Xeon).", "r²SCAN+rVV10 single point with independent-particle optics (7 atoms, 100 k-points, 50-point k-mesh for the optics, 68 bands, k·p interpolation between the k-points): 24 s on 4 vCPUs (AMD EPYC).", "r²SCAN+rVV10 single point with independent-particle optics (7 atoms, 100 k-points, 1 k-point for the optics, 20 empty bands): 21 s on 4 vCPUs (AMD EPYC).", "Together these used 8.1 vCPU-minutes."]}}